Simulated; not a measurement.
{"formula": "Ti6MoNi5", "space_group": "Immm", "property": "magnetic ground state among collinear orders", "method": {"name": "r²SCAN", "program": "dft", "known_error": "On metals of V to Ni other than oxides and halides in our tests, it told rightly whether a magnet has a net moment or is an antiferromagnet in 82 of 96, made strong magnets' net moments 14% too large on average, and gave moments to 13 of 22 that have no magnetic order. Its competing phases and elements may have used any of our builds. Put on one zero, their energies agreed within 0.13 meV per atom in nine of ten, but about one magnetic run in fifty ended in another state."}, "notes": ["The moments are spins alone, and a site's is that within a sphere whose radius is about 0.4 of its atom's shortest bond.", "A label such as Ti1 counts that element's sites, in the structure's order.", "Plain r²SCAN's moments in the antiferromagnetic metals that we tested were about right where the measured ones are large, but 1 to 2 μB too high where those are about 2 μB or less. Plain r²SCAN also gives moments, small or large, to many metals that have no magnetic order."], "caution": "Some of these results are doubtful; see the notes after them.", "structure": {"cell": {"a": 4.288, "b": 5.996, "c": 12.839}, "sites": [["Ti", "4g", 0, 0.2552, 0], ["Ti", "8l", 0, 0.2471, 0.3328], ["Mo", "2b", 0, 0.5, 0.5], ["Ni", "2c", 0.5, 0.5, 0], ["Ni", "4i", 0, 0, 0.1661], ["Ni", "4j", 0.5, 0, 0.3243]], "relaxed_in": "r²SCAN", "starting_structure": "a calculated one from the Alexandria database"}, "values": {"magnetic_order": "antiferromagnetic", "kind_of_order_is_decided_in_this_method": false, "net_moment_μB_per_formula_unit": 0.0, "site_moments_μB": {"Ti1": [0.13, -0.13], "Ti2": [0.03, -0.03], "Ni1": [0.17, -0.17], "Ni2": [0.44, -0.44]}, "list_of_orders": [{"order": "the ground state's order (spins opposed in half of the Ni1–Ni2 pairs at 4.26 Å, 4/7 of the Ni2–Ni2 pairs at 4.27 Å and none of the Ni1–Ni2 pairs at 4.29 Å)", "energy_meV_per_magnetic_atom": -1.7}, {"order": "spins opposed in 4/7 of the Ni2–Ni2 pairs at 4.27 Å (0.3 μB on only 2/3 of the Ni)", "energy_meV_per_magnetic_atom": -0.3}, {"order": "spins opposed in all of the Ni1–Ti1 pairs at 2.59 Å, all of the Ni1–Ni2 pairs at 4.26 Å, none of the Ni2–Ni2 pairs at 4.27 Å and all of the Ni1–Ni2 pairs at 4.29 Å", "energy_meV_per_magnetic_atom": 0}]}, "ground_state": {"method": "r²SCAN", "program": "dft", "energy_above_hull_meV_per_atom": 45}, "notes_on_the_results": {"notes": ["By their coarse meshes of k-points, the list's energies can be several meV off.", "The magnetic order is undecided, since the lowest states are too close to rank with confidence. One of them has a net moment of 1.9 μB per formula unit, and the values are for another. Spins are opposed in 2/5 of the Ni2–Ni2 pairs at 4.27 Å and in all at 4.29 Å. The spins form alternating (110) layers, 3.5 Å apart. DFT often gives a metal weak moments that the real one lacks, so this one's may not be real.", "This is the lowest state found from 24 collinear starts. The list's distances and energies, per magnetic atom, are from rougher runs with fewer k-points, on the structure relaxed from parallel spins. With the two compared states relaxed and with the full k-points, this state lies 3.1 meV per magnetic atom below the state that parallel spins led to. Some spins of a parallel start turned over by themselves, so there is no relaxed parallel state to compare with. The list leaves out further states, from +1.8 up. The atoms that count as magnetic here are 2/5 of the Ni."]}}